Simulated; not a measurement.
{"formula": "Mg2Ga6Sn", "space_group": "Imm2", "property": "plasma frequency and Fermi velocity", "method": {"name": "r²SCAN", "program": "The DFT code and BoltzTraP2 26.3.1", "known_error": "In our tests on 28 metals, its plasma frequencies missed the measured ones by 13% in the median and were mostly too high, most of all in the magnets Fe and FeSn, at 1.7 and 2.6 times the measured."}, "notes": ["BoltzTraP2 interpolated the bands from 496 irreducible k-points. The sums over the Fermi surface are at 300 K, without spin–orbit coupling. The plasma frequency is Drude's, unscreened. All electrons are taken to have one mean free path λ, which isn't calculated. Correlations that make electrons heavier are left out.", "The remaining notes are on the crystal's structure and ground state.", "r²SCAN puts grey tin, the reference for Sn, about 0.1 eV per atom too far below white tin, the metal (against the real difference in Mehl et al., arXiv:2010.07168). So a metal's formation energy can be about 0.1 eV too high for each Sn atom, as our fit to measured intermetallics also finds, with a wide scatter. That changes its energy above the hull only where elemental Sn is a competing phase."], "structure": {"cell": {"a": 4.042, "b": 6.922, "c": 12.857}, "sites": [["Mg", "2a", 0, 0, 0], ["Mg", "2a", 0, 0, 0.2456], ["Ga", "4d", 0, 0.1882, 0.4344], ["Ga", "4d", 0, 0.1926, 0.8133], ["Ga", "4d", 0, 0.3091, 0.6212], ["Sn", "2b", 0, 0.5, 0.161]], "relaxed_in": "r²SCAN", "starting_structure": "a calculated one from the Alexandria database"}, "values": {"plasma_frequency_eV": 5.73, "rms_fermi_velocity_1e5_m_per_s": 8.72, "resistivity_times_mean_free_path_1e-16_ohm_m2": 14.0, "lowest_plasma_frequency_eV": 4.76, "highest_plasma_frequency_eV": 6.61, "resistivity_times_mean_free_path_along_best_axis_1e-16_ohm_m2": 11.0, "resistivity_times_mean_free_path_along_worst_axis_1e-16_ohm_m2": 18.7}, "ground_state": {"method": "r²SCAN", "program": "dft", "energy_above_hull_meV_per_atom": 82, "magnetic_order": "none"}, "notes_on_the_results": {"notes": ["The plasma frequency is 6.61 eV along a, 5.67 along c and 4.76 along b, with a root mean square of 5.73. On their own k-mesh, these sums have 0.33 states per eV and atom at the Fermi level.", "The resistivity times λ is 11.0 × 10⁻¹⁶ Ω m² along a, 14.3 along c and 18.7 along b, with a harmonic mean of 14.0."]}, "run_times": {"this_property": ["r²SCAN single point with band energies (9 atoms, 240 k-points, bands at 77 k-points): 37 s on 4 vCPUs (AMD EPYC).", "r²SCAN single point with band energies, 4 runs (9 atoms, 240 k-points): from 13 s (bands at 210 k-points) to 24 s (bands at 320 k-points) on 16 vCPUs (AMD EPYC), summing to 75 s.", "BoltzTraP2, band interpolation and Boltzmann transport, 3 runs (9 atoms, 8 bands): from 12 s (496 irreducible k-points) to 14 s (210 irreducible k-points) on 4 vCPUs (AMD EPYC), summing to 39 s.", "Together these used 25 vCPU-minutes."]}}